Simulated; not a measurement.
{"material": "amorphous Al₀.₉Tm₀.₁O₁.₅ on GaN", "family": "amorphous insulators on GaN and silicon carbide", "design": {"channel": "GaN", "host": "Al", "guest": "Tm", "share": 0.1, "nitrogen": 0}, "what": "one cell of amorphous Al₀.₉Tm₀.₁O₁.₅", "formula": "Al43Tm5O72", "method": "Quenched from the melt with the learned potential PET-MAD, which also gave the vibrations, and relaxed with its cell in r²SCAN (our DFT code). The gap with vibrations is from one snapshot, so its difference from the gap at rest is noisy. A gap is at Γ. It passes over one filled level for every 20 anions, and up to as many empty ones that are spread over fewer than ten atoms. Our DFT code is version 0.2.0, and VASP is version 6.6.1, in our patched build r10. PET-MAD gives forces in two ways, as the gradient of its energy and by a quicker direct prediction, which needn't agree with it. This cell was quenched with the gradient, and the glasses in the method's own check against measurements with the direct forces. The optical permittivity is from r²SCAN in VASP.", "check_against_measurements": {"summary": "Barriers for holes were compared with 18 photoemission values from three groups, mostly of simple oxides on GaN. A change of insulator within one group's values was 0.63 eV off, against 1.03 eV for predicting no change, but among the metal oxides alone it was hardly better than predicting no change. Barriers for electrons failed the same check (1.6 eV off, no better than no change), and oxynitrides, the interface's own dipole and the other properties are unchecked.", "properties": {"barrier for holes": {"bar": "missed, with an error in a change of 0.63 eV, where 0.5 was allowed and predicting no change gives 1.03", "least_change_taken_as_resolved": "0.65 eV"}}, "failed": {"barrier for electrons": "an error in a change of 1.63 eV, against a bar of 0.50 and 1.60 for predicting no change"}}, "known_limit": "Against 12 measured cases on GaN and SiC, ten of this method's conduction edges were within about 0.8 eV, as often high as low. MgO's was about 3 eV too low, and that of an oxide of Al and Ti 1.5 eV too high. So a change in the barrier for electrons between insulators was no better than predicting none. Where our DFT code holds a lanthanide's 4f shell in the core, it uses pslibrary's PAW files with an added f projector. That projector was set by agreement with VASP, so a repeat in VASP isn't wholly independent.", "caveats": ["The learned potential treated Tm as Lu. DFT has Tm with its 4f shell in the core, so the edges leave out any 4f levels.", "By our own rule, a cell is partly crystallised if its cations' strongest Bragg peak is over half a perfect crystal's. Glassy ones have 0.15 to 0.4 of it, and some lie between.", "The hybrid's gaps of these glasses can miss those of real films by about 2 eV either way. Silica's is 9.9 eV against a measured 8.9 (Afanas'ev and Stesmans, 2000), and MgO's barriers on GaN are 2.3 eV for holes and 0.1 for electrons, against a measured 1.2 and 2.8 (Supardan and colleagues, 2019)."], "quench_ps": 13.8, "partly_crystallised": false, "density_g_cm3": 3.862, "optical_permittivity_zz": 2.851, "gap_ev": {"r2scan": 4.53, "hse06": 5.596, "dielectric_dependent_pbe0": 7.347, "dielectric_dependent_pbe0_with_vibrations": 6.979}, "cations": {"Al": {"anions_around": 4.512, "median_bond_angstrom": 1.799}, "Tm": {"anions_around": 7.4, "median_bond_angstrom": 2.348}}, "largest_force_left_ev_angstrom": 0.015, "structure_from_learned_potential": {"lattice_angstrom": [[11.18, 0.0, 0.0], [0.0, 11.18, 0.0], [0.0, 0.0, 11.18]], "sites_fractional": [["O", 0.569, 0.5983, 0.0921], ["Al", 0.1477, 0.9667, 0.8288], ["O", 0.8275, 0.064, 0.3539], ["O", 0.5942, 0.8038, 0.9855], ["Al", 0.8231, 0.7184, 0.2945], ["O", 0.735, 0.7759, 0.1675], ["Al", 0.7853, 0.3249, 0.9724], ["Tm", 0.9614, 0.4706, 0.1983], ["O", 0.0294, 0.044, 0.082], ["Al", 0.9542, 0.9626, 0.4098], ["O", 0.7592, 0.6337, 0.6024], ["O", 0.9887, 0.6126, 0.7536], ["O", 0.6268, 0.962, 0.47], ["Tm", 0.1295, 0.5252, 0.6168], ["O", 0.6411, 0.241, 0.1553], ["O", 0.8533, 0.7998, 0.7174], ["O", 0.1598, 0.4386, 0.2012], ["O", 0.1529, 0.2594, 0.6502], ["Al", 0.1506, 0.274, 0.4902], ["Al", 0.9358, 0.1857, 0.3246], ["O", 0.3583, 0.8117, 0.8345], ["O", 0.0804, 0.4025, 0.8081], ["O", 0.4514, 0.5654, 0.859], ["O", 0.3419, 0.5504, 0.1039], ["O", 0.6832, 0.6279, 0.8235], ["Al", 0.8355, 0.3221, 0.4984], ["Al", 0.2726, 0.3816, 0.1022], ["O", 0.2936, 0.4416, 0.7022], ["Al", 0.9113, 0.6765, 0.6291], ["Al", 0.6677, 0.0588, 0.8722], ["O", 0.9039, 0.8162, 0.3878], ["Al", 0.5931, 0.5694, 0.9406], ["O", 0.8462, 0.3898, 0.8403], ["Al", 0.2206, 0.5006, 0.3286], ["Al", 0.466, 0.53, 0.2141], ["O", 0.043, 0.063, 0.3171], ["O", 0.18, 0.1155, 0.4893], ["Al", 0.8347, 0.086, 0.6507], ["O", 0.5623, 0.1915, 0.41], ["Al", 0.5683, 0.7483, 0.1509], ["O", 0.4286, 0.0484, 0.6086], ["O", 0.4828, 0.6877, 0.2784], ["O", 0.2563, 0.6687, 0.6282], ["Al", 0.1557, 0.9464, 0.0803], ["O", 0.6974, 0.424, 0.5131], ["Al", 0.2293, 0.3381, 0.8003], ["O", 0.3764, 0.4954, 0.3556], ["Al", 0.0651, 0.1097, 0.6155], ["O", 0.164, 0.4242, 0.4547], ["Al", 0.321, 0.5557, 0.9508], ["Al", 0.5676, 0.824, 0.3744], ["O", 0.8093, 0.3016, 0.3405], ["O", 0.5266, 0.8955, 0.2301], ["O", 0.9481, 0.0102, 0.5648], ["O", 0.9216, 0.2153, 0.9854], ["Al", 0.4997, 0.8633, 0.8614], ["Al", 0.5626, 0.3054, 0.8709], ["O", 0.4836, 0.5457, 0.5717], ["O", 0.4124, 0.0975, 0.1115], ["O", 0.1125, 0.8088, 0.0328], ["O", 0.242, 0.9465, 0.2085], ["O", 0.2335, 0.0108, 0.9534], ["Al", 0.6948, 0.1041, 0.4297], ["Al", 0.527, 0.9242, 0.5931], ["O", 0.9033, 0.4057, 0.6191], ["O", 0.8067, 0.4057, 0.1106], ["O", 0.5194, 0.0152, 0.8821], ["Al", 0.4387, 0.4927, 0.7125], ["Tm", 0.7269, 0.4665, 0.7092], ["O", 0.7615, 0.186, 0.5527], ["Al", 0.0545, 0.2021, 0.0876], ["Al", 0.0575, 0.5442, 0.8779], ["Al", 0.7045, 0.7384, 0.7144], ["O", 0.3563, 0.0416, 0.362], ["O", 0.0146, 0.6524, 0.5187], ["O", 0.8859, 0.7753, 0.9693], ["O", 0.9872, 0.9795, 0.8579], ["O", 0.9492, 0.1738, 0.7182], ["O", 0.2004, 0.6183, 0.871], ["O", 0.8342, 0.5568, 0.3285], ["Al", 0.189, 0.0073, 0.3609], ["Al", 0.494, 0.2344, 0.1198], ["O", 0.9985, 0.2747, 0.21], ["Al", 0.2428, 0.7342, 0.7699], ["Al", 0.7102, 0.3573, 0.2288], ["O", 0.0059, 0.5618, 0.0227], ["O", 0.4547, 0.2522, 0.9662], ["O", 0.7698, 0.9914, 0.9844], ["Al", 0.7493, 0.8384, 0.0233], ["O", 0.3593, 0.2524, 0.5298], ["O", 0.3066, 0.1985, 0.8094], ["O", 0.4114, 0.3523, 0.181], ["O", 0.5451, 0.3724, 0.7281], ["O", 0.6065, 0.4638, 0.3032], ["O", 0.1113, 0.8199, 0.781], ["O", 0.1817, 0.0368, 0.6974], ["O", 0.2677, 0.408, 0.9425], ["Al", 0.9594, 0.8234, 0.8319], ["Al", 0.9146, 0.0578, 0.9723], ["Al", 0.2967, 0.1454, 0.6561], ["Al", 0.3961, 0.9872, 0.219], ["O", 0.9894, 0.2496, 0.466], ["O", 0.4624, 0.8195, 0.493], ["O", 0.208, 0.2293, 0.0586], ["O", 0.6891, 0.2116, 0.8937], ["O", 0.9788, 0.6901, 0.2241], ["O", 0.1923, 0.6498, 0.3639], ["O", 0.643, 0.4216, 0.9387], ["Al", 0.7037, 0.555, 0.417], ["Al", 0.0021, 0.7128, 0.0709], ["O", 0.5781, 0.8325, 0.716], ["O", 0.7305, 0.019, 0.7377], ["Al", 0.3303, 0.1434, 0.9666], ["Al", 0.9544, 0.3269, 0.7477], ["Al", 0.0579, 0.7369, 0.3863], ["Al", 0.4321, 0.1258, 0.4669], ["Tm", 0.3636, 0.6652, 0.4666], ["Tm", 0.5017, 0.3812, 0.462], ["O", 0.1162, 0.8801, 0.4205], ["O", 0.6829, 0.7136, 0.3881]]}, "structure_after_r2scan": {"lattice_angstrom": [[10.685, 0.256, -0.264], [0.256, 11.592, -0.049], [-0.264, -0.049, 10.969]], "sites_fractional": [["O", 0.5811, 0.6228, 0.0921], ["Al", 0.168, 0.9379, 0.8299], ["O", 0.8249, 0.0811, 0.3323], ["O", 0.5755, 0.8286, 0.9986], ["Al", 0.8382, 0.7195, 0.2893], ["O", 0.7484, 0.7855, 0.1635], ["Al", 0.7714, 0.3243, 0.9591], ["Tm", 0.9729, 0.466, 0.1961], ["O", 0.0261, 0.0488, 0.0858], ["Al", 0.9294, 0.9744, 0.4048], ["O", 0.7425, 0.6312, 0.5962], ["O", 0.9884, 0.5911, 0.7388], ["O", 0.658, 0.9744, 0.4783], ["Tm", 0.1111, 0.5231, 0.5736], ["O", 0.6514, 0.2425, 0.1806], ["O", 0.8329, 0.7948, 0.7182], ["O", 0.1726, 0.4438, 0.1775], ["O", 0.1638, 0.2435, 0.6564], ["Al", 0.1795, 0.2632, 0.4924], ["Al", 0.955, 0.1827, 0.3204], ["O", 0.3236, 0.8356, 0.83], ["O", 0.0667, 0.3812, 0.836], ["O", 0.4343, 0.5844, 0.8552], ["O", 0.3795, 0.5108, 0.0989], ["O", 0.6707, 0.6212, 0.8223], ["Al", 0.8483, 0.3219, 0.4939], ["Al", 0.296, 0.3593, 0.0965], ["O", 0.258, 0.441, 0.6922], ["Al", 0.8998, 0.6767, 0.6343], ["Al", 0.6405, 0.0715, 0.8664], ["O", 0.9206, 0.8313, 0.371], ["Al", 0.5852, 0.5705, 0.943], ["O", 0.811, 0.3779, 0.8138], ["Al", 0.2308, 0.4821, 0.3217], ["Al", 0.483, 0.5609, 0.2144], ["O", 0.0539, 0.0379, 0.3352], ["O", 0.2111, 0.1012, 0.5024], ["Al", 0.8201, 0.0936, 0.6456], ["O", 0.5457, 0.1839, 0.3932], ["Al", 0.5758, 0.7637, 0.16], ["O", 0.4419, 0.0664, 0.6157], ["O", 0.4667, 0.7064, 0.2695], ["O", 0.2829, 0.6491, 0.6431], ["Al", 0.1549, 0.9463, 0.082], ["O", 0.7048, 0.4241, 0.5011], ["Al", 0.2242, 0.3303, 0.7948], ["O", 0.387, 0.518, 0.3468], ["Al", 0.0602, 0.1143, 0.6097], ["O", 0.1497, 0.3998, 0.426], ["Al", 0.3204, 0.5428, 0.9542], ["Al", 0.5968, 0.8463, 0.3972], ["O", 0.8402, 0.3186, 0.3336], ["O", 0.5515, 0.8995, 0.2477], ["O", 0.9369, 0.0109, 0.5637], ["O", 0.911, 0.2128, 0.976], ["Al", 0.4757, 0.8781, 0.8711], ["Al", 0.5229, 0.3174, 0.8875], ["O", 0.4914, 0.5399, 0.5707], ["O", 0.4299, 0.0853, 0.1239], ["O", 0.111, 0.8134, 0.0305], ["O", 0.2518, 0.9384, 0.2111], ["O", 0.2375, 0.0075, 0.9614], ["Al", 0.6909, 0.1141, 0.4142], ["Al", 0.5629, 0.9519, 0.6157], ["O", 0.9361, 0.4024, 0.603], ["O", 0.8155, 0.3996, 0.099], ["O", 0.4872, 0.0289, 0.8863], ["Al", 0.3978, 0.5153, 0.6974], ["Tm", 0.6775, 0.4683, 0.6924], ["O", 0.7585, 0.1972, 0.5377], ["Al", 0.058, 0.2005, 0.0756], ["Al", 0.0525, 0.5322, 0.875], ["Al", 0.6828, 0.7305, 0.718], ["O", 0.3746, 0.019, 0.3746], ["O", 0.0, 0.6775, 0.5194], ["O", 0.8784, 0.7833, 0.9637], ["O", 0.9848, 0.9785, 0.8549], ["O", 0.9394, 0.1769, 0.7145], ["O", 0.191, 0.618, 0.887], ["O", 0.8495, 0.5635, 0.328], ["Al", 0.2091, 0.9801, 0.3757], ["Al", 0.496, 0.2194, 0.1637], ["O", 0.0249, 0.2638, 0.2116], ["Al", 0.2336, 0.719, 0.7757], ["Al", 0.723, 0.3659, 0.2218], ["O", 0.9935, 0.5669, 0.0171], ["O", 0.4441, 0.262, 0.0111], ["O", 0.7579, 0.9979, 0.9698], ["Al", 0.742, 0.8522, 0.0211], ["O", 0.3501, 0.2724, 0.497], ["O", 0.3268, 0.1992, 0.8177], ["O", 0.3909, 0.3148, 0.2355], ["O", 0.5053, 0.3861, 0.7424], ["O", 0.6175, 0.4773, 0.2896], ["O", 0.0954, 0.8079, 0.7687], ["O", 0.176, 0.0286, 0.7075], ["O", 0.2793, 0.4027, 0.9317], ["Al", 0.9477, 0.8348, 0.8304], ["Al", 0.9094, 0.0602, 0.9659], ["Al", 0.2958, 0.1222, 0.6778], ["Al", 0.4081, 0.9791, 0.2269], ["O", 0.0059, 0.2202, 0.4756], ["O", 0.4993, 0.8274, 0.5181], ["O", 0.2133, 0.2238, 0.0462], ["O", 0.6581, 0.217, 0.8932], ["O", 0.997, 0.69, 0.2243], ["O", 0.1794, 0.613, 0.3938], ["O", 0.6207, 0.4228, 0.9547], ["Al", 0.7174, 0.5636, 0.4209], ["Al", 0.0048, 0.7128, 0.0656], ["O", 0.574, 0.8465, 0.7433], ["O", 0.691, 0.0373, 0.7159], ["Al", 0.3447, 0.131, 0.9735], ["Al", 0.9452, 0.327, 0.7439], ["Al", 0.0707, 0.7378, 0.3881], ["Al", 0.4139, 0.1335, 0.4671], ["Tm", 0.3642, 0.6904, 0.459], ["Tm", 0.4978, 0.3786, 0.4276], ["O", 0.1938, 0.8349, 0.4242], ["O", 0.6944, 0.7196, 0.3791]]}, "run_times": ["r²SCAN and HSE06 on the channel's crystal in our DFT code (4 atoms): 11 s on 16 vCPUs (Intel Xeon).", "melt and quench of the insulator on the channel with PET-MAD, 10 runs (302 atoms): 809 to 3,175 s each on 16 vCPUs (AMD EPYC, Intel Xeon).", "r²SCAN relaxation of the stack in our DFT code, 10 runs (392 atoms): 352 to 1,225 s each on 16 vCPUs (AMD EPYC, Intel Xeon).", "melt, quench and vibrations of the glass with PET-MAD, on its energy's gradient, 6 runs (120 atoms): 2,624 to 3,405 s each on 4 vCPUs (AMD EPYC, Intel Xeon).", "r²SCAN relaxation of the glass in our DFT code, 6 runs (120 atoms): 101 to 210 s each on 16 vCPUs (AMD EPYC, Intel Xeon).", "levels of the glass in our DFT code, once with HSE06 and twice with dielectric-dependent PBE0, 6 runs (120 atoms): 159 to 595 s each on 16 vCPUs (AMD EPYC, Intel Xeon)."]}